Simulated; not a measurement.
{"series": "Al adatoms at steps of Pt", "what_changes": "the step", "about": "These values are gathered from the members' own records, and the series may have further members that aren't given here. A pair of members is compared in the methods that have both. The methods disagree on it if two put it in opposite orders, each by more than any stated margin, and it's otherwise too close to tell if one is within that margin. Signs are counted likewise. A percentage is null where the mean size is within the margin. Agreement between methods doesn't show that they're right.", "quantities": [{"quantity": "barrier for hopping along the step's foot, in eV", "methods_and_checks": ["Plane-wave PAW in the DFT code. Sites and paths were searched on a learned potential that was corrected to each member's first method, and were converged in every semilocal one, while any hybrid's values are single points. The steps lie only four to six rows apart, and wider terraces weren't tried. That, the slab's thinness and its k-mesh can each move a small value by a large part of itself. A barrier for hopping is the highest saddle on the lowest route that was found from the adatom's lowest site to a copy of it, less that site's energy. Against 5 measured barriers along steps, r²SCAN+rVV10's median error is 35% (0.27 eV), and against 10 measured Ehrlich–Schwoebel barriers it is 0.15 eV (120% of their mean size), with 0.68 eV the worst. PBEsol's are 39% and 136%, and RPBE's 30% and 98%. Always guessing the median measured value would err by 18% and 0.05 eV (44%), so both miss our marks. It was noticed afterwards that one measured descent probably counts from a trap at the step's brink. Counted so, r²SCAN+rVV10's median error falls to 0.10 eV (85%), which still misses. Real steps have kinks, at which descent can be easier."], "members": [{"member": "a B step (with a triangular microfacet) of Pt(111)", "note": "Its own record lists a doubt.", "PBEsol": 0.266, "r²SCAN+rVV10": 0.239, "RPBE": 0.209}, {"member": "a close-packed step of Pt(100)", "note": "Its own record lists a doubt.", "r²SCAN+rVV10": 0.793, "PBEsol": 0.785, "RPBE": 0.738}, {"member": "an A step (with a square microfacet) of Pt(111)", "note": "Its own record lists a doubt.", "PBEsol": 0.803, "r²SCAN+rVV10": 0.793, "RPBE": 0.756}], "agreement": {"margin": 0.02, "all methods": {"on_each_member's_sign": {"agree": 3, "disagree": 0}, "on_each_pair's_order": {"agree": 2, "disagree": 0, "too_close_to_tell": 1}}, "r²SCAN+rVV10 against PBEsol": {"on_each_member's_sign": {"agree": 3, "disagree": 0}, "on_each_pair's_order": {"agree": 2, "disagree": 0, "too_close_to_tell": 1}, "mean_difference": -0.00967, "mean_absolute_difference_as_percent_of_the_mean_size": 2.4, "mean_absolute_difference_in_changes_between_members_as_percent_of_their_mean_size": 6.5}, "RPBE against PBEsol": {"on_each_member's_sign": {"agree": 3, "disagree": 0}, "on_each_pair's_order": {"agree": 2, "disagree": 0, "too_close_to_tell": 1}, "mean_difference": -0.0503, "mean_absolute_difference_as_percent_of_the_mean_size": 8.1, "mean_absolute_difference_in_changes_between_members_as_percent_of_their_mean_size": 1.9}}}, {"quantity": "Ehrlich–Schwoebel barrier, by a hop, in eV", "methods_and_checks": ["Plane-wave PAW in the DFT code. Sites and paths were searched on a learned potential that was corrected to each member's first method, and were converged in every semilocal one, while any hybrid's values are single points. The steps lie only four to six rows apart, and wider terraces weren't tried. That, the slab's thinness and its k-mesh can each move a small value by a large part of itself. An Ehrlich–Schwoebel barrier is the descent's saddle less that of the terrace's hop. Against 5 measured barriers along steps, r²SCAN+rVV10's median error is 35% (0.27 eV), and against 10 measured Ehrlich–Schwoebel barriers it is 0.15 eV (120% of their mean size), with 0.68 eV the worst. PBEsol's are 39% and 136%, and RPBE's 30% and 98%. Always guessing the median measured value would err by 18% and 0.05 eV (44%), so both miss our marks. It was noticed afterwards that one measured descent probably counts from a trap at the step's brink. Counted so, r²SCAN+rVV10's median error falls to 0.10 eV (85%), which still misses. Real steps have kinks, at which descent can be easier."], "members": [{"member": "a B step (with a triangular microfacet) of Pt(111)", "note": "Its own record lists a doubt.", "PBEsol": 0.191, "r²SCAN+rVV10": 0.208, "RPBE": 0.18}, {"member": "a close-packed step of Pt(100)", "note": "Its own record lists a doubt.", "r²SCAN+rVV10": 0.198, "PBEsol": 0.195, "RPBE": 0.14}, {"member": "an A step (with a square microfacet) of Pt(111)", "note": "Its own record lists a doubt.", "PBEsol": 0.169, "r²SCAN+rVV10": 0.185, "RPBE": 0.146}], "agreement": {"margin": 0.02, "all methods": {"on_each_member's_sign": {"agree": 3, "disagree": 0}, "on_each_pair's_order": {"agree": 1, "disagree": 0, "too_close_to_tell": 2}}, "r²SCAN+rVV10 against PBEsol": {"on_each_member's_sign": {"agree": 3, "disagree": 0}, "on_each_pair's_order": {"agree": 1, "disagree": 0, "too_close_to_tell": 2}, "mean_difference": 0.012, "mean_absolute_difference_as_percent_of_the_mean_size": 6.5, "mean_absolute_difference_in_changes_between_members_as_percent_of_their_mean_size": null}, "RPBE against PBEsol": {"on_each_member's_sign": {"agree": 3, "disagree": 0}, "on_each_pair's_order": {"agree": 1, "disagree": 0, "too_close_to_tell": 2}, "mean_difference": -0.0297, "mean_absolute_difference_as_percent_of_the_mean_size": 16.0, "mean_absolute_difference_in_changes_between_members_as_percent_of_their_mean_size": null}}}, {"quantity": "Ehrlich–Schwoebel barrier, by exchange, in eV", "methods_and_checks": ["Plane-wave PAW in the DFT code. Sites and paths were searched on a learned potential that was corrected to each member's first method, and were converged in every semilocal one, while any hybrid's values are single points. The steps lie only four to six rows apart, and wider terraces weren't tried. That, the slab's thinness and its k-mesh can each move a small value by a large part of itself. An Ehrlich–Schwoebel barrier is the descent's saddle less that of the terrace's hop. Against 5 measured barriers along steps, r²SCAN+rVV10's median error is 35% (0.27 eV), and against 10 measured Ehrlich–Schwoebel barriers it is 0.15 eV (120% of their mean size), with 0.68 eV the worst. PBEsol's are 39% and 136%, and RPBE's 30% and 98%. Always guessing the median measured value would err by 18% and 0.05 eV (44%), so both miss our marks. It was noticed afterwards that one measured descent probably counts from a trap at the step's brink. Counted so, r²SCAN+rVV10's median error falls to 0.10 eV (85%), which still misses. Real steps have kinks, at which descent can be easier."], "members": [{"member": "a B step (with a triangular microfacet) of Pt(111)", "note": "Its own record lists a doubt.", "PBEsol": 0.177, "r²SCAN+rVV10": 0.122, "RPBE": 0.119}, {"member": "a close-packed step of Pt(100)", "note": "Its own record lists a doubt.", "r²SCAN+rVV10": -0.521, "PBEsol": -0.434, "RPBE": -0.614}, {"member": "an A step (with a square microfacet) of Pt(111)", "note": "Its own record lists a doubt.", "PBEsol": -0.033, "r²SCAN+rVV10": -0.055, "RPBE": -0.139}], "agreement": {"margin": 0.02, "all methods": {"on_each_member's_sign": {"agree": 3, "disagree": 0}, "on_each_pair's_order": {"agree": 3, "disagree": 0}}, "r²SCAN+rVV10 against PBEsol": {"on_each_member's_sign": {"agree": 3, "disagree": 0}, "on_each_pair's_order": {"agree": 3, "disagree": 0}, "mean_difference": -0.0547, "mean_absolute_difference_as_percent_of_the_mean_size": 25.5, "mean_absolute_difference_in_changes_between_members_as_percent_of_their_mean_size": 10.6}, "RPBE against PBEsol": {"on_each_member's_sign": {"agree": 3, "disagree": 0}, "on_each_pair's_order": {"agree": 3, "disagree": 0}, "mean_difference": -0.115, "mean_absolute_difference_as_percent_of_the_mean_size": 53.4, "mean_absolute_difference_in_changes_between_members_as_percent_of_their_mean_size": 20.0}}}, {"quantity": "energy at the step's foot, from the terrace, in eV", "methods_and_checks": ["Plane-wave PAW in the DFT code. Sites and paths were searched on a learned potential that was corrected to each member's first method, and were converged in every semilocal one, while any hybrid's values are single points. The steps lie only four to six rows apart, and wider terraces weren't tried. That, the slab's thinness and its k-mesh can each move a small value by a large part of itself. It is negative where the step's foot binds the adatom more strongly than the terrace does. It wasn't checked against measurements."], "members": [{"member": "a B step (with a triangular microfacet) of Pt(111)", "note": "Its own record lists a doubt.", "PBEsol": -0.86, "r²SCAN+rVV10": -0.837, "RPBE": -0.703}, {"member": "a close-packed step of Pt(100)", "note": "Its own record lists a doubt.", "r²SCAN+rVV10": -0.19, "PBEsol": -0.194, "RPBE": -0.151}, {"member": "an A step (with a square microfacet) of Pt(111)", "note": "Its own record lists a doubt.", "PBEsol": -1.228, "r²SCAN+rVV10": -1.213, "RPBE": -1.09}], "agreement": {"margin": 0.02, "all methods": {"on_each_member's_sign": {"agree": 3, "disagree": 0}, "on_each_pair's_order": {"agree": 3, "disagree": 0}}, "r²SCAN+rVV10 against PBEsol": {"on_each_member's_sign": {"agree": 3, "disagree": 0}, "on_each_pair's_order": {"agree": 3, "disagree": 0}, "mean_difference": 0.014, "mean_absolute_difference_as_percent_of_the_mean_size": 1.8, "mean_absolute_difference_in_changes_between_members_as_percent_of_their_mean_size": 1.8}, "RPBE against PBEsol": {"on_each_member's_sign": {"agree": 3, "disagree": 0}, "on_each_pair's_order": {"agree": 3, "disagree": 0}, "mean_difference": 0.113, "mean_absolute_difference_as_percent_of_the_mean_size": 14.8, "mean_absolute_difference_in_changes_between_members_as_percent_of_their_mean_size": 11.0}}}, {"quantity": "adsorption energy at the step's foot, in eV", "methods_and_checks": ["Plane-wave PAW in the DFT code. Sites and paths were searched on a learned potential that was corrected to each member's first method, and were converged in every semilocal one, while any hybrid's values are single points. The steps lie only four to six rows apart, and wider terraces weren't tried. That, the slab's thinness and its k-mesh can each move a small value by a large part of itself. An adsorption energy is from the clean slab and the free atom, and is negative where the atom binds. Against 26 measured adsorption energies of metal atoms, nearly all on metals, r²SCAN+rVV10's median error is 26% (0.53 eV; always guessing the measured median gives 15%), and it binds too strongly in 21. That misses our mark of 10%."], "members": [{"member": "a B step (with a triangular microfacet) of Pt(111)", "note": "Its own record lists a doubt.", "PBEsol": -6.009, "r²SCAN+rVV10": -6.043, "RPBE": -5.083}, {"member": "a close-packed step of Pt(100)", "note": "Its own record lists a doubt.", "r²SCAN+rVV10": -6.464, "PBEsol": -6.369, "RPBE": -5.469}, {"member": "an A step (with a square microfacet) of Pt(111)", "note": "Its own record lists a doubt.", "PBEsol": -6.332, "r²SCAN+rVV10": -6.372, "RPBE": -5.427}], "agreement": {"margin": 0.02, "all methods": {"on_each_member's_sign": {"agree": 3, "disagree": 0}, "on_each_pair's_order": {"agree": 3, "disagree": 0}}, "r²SCAN+rVV10 against PBEsol": {"on_each_member's_sign": {"agree": 3, "disagree": 0}, "on_each_pair's_order": {"agree": 3, "disagree": 0}, "mean_difference": -0.0563, "mean_absolute_difference_as_percent_of_the_mean_size": 0.9, "mean_absolute_difference_in_changes_between_members_as_percent_of_their_mean_size": 16.9}, "RPBE against PBEsol": {"on_each_member's_sign": {"agree": 3, "disagree": 0}, "on_each_pair's_order": {"agree": 3, "disagree": 0}, "mean_difference": 0.91, "mean_absolute_difference_as_percent_of_the_mean_size": 14.6, "mean_absolute_difference_in_changes_between_members_as_percent_of_their_mean_size": 7.2}}}]}